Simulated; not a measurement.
{"formula": "Ba2MgC6O6N6", "space_group": "R-3", "property": "effective masses", "method": {"name": "r²SCAN without spin–orbit coupling or phonons, as the bare bands' conductivity masses, averaged over each edge's carriers at 300 K", "program": "The DFT code and BoltzTraP2 26.3.1"}, "notes": ["A carrier's mass is the harmonic mean over directions.", "The distance to the next band is the least at one k-point, among the states within 0.1 eV of the edge.", "Coordinates of k are in the reciprocal axes of the conventional cell.", "The remaining notes are on the crystal's structure and ground state.", "The gap in r²SCAN is typically 20 to 30% too narrow, by our tests."], "caution": "Some of these results are doubtful; see the notes after them.", "values": {"electron_mass_mₑ": 2.1, "electron_masses_by_direction_mₑ": {"in the ab plane": 1.9, "along c": 2.9}, "electron_density_of_states_mass_mₑ": 4.1, "effective_density_of_conduction_states_at_300_K_per_cm3": 2e+20, "conduction_bottom_at": "zone-boundary point k = (0, 0.5, 1)", "distance_to_the_next_conduction_band_eV": 0.17, "hole_mass_mₑ": 9.8, "hole_masses_by_direction_mₑ": {"in the ab plane": 8.8, "along c": 13}, "hole_density_of_states_mass_mₑ": 15, "effective_density_of_valence_states_at_300_K_per_cm3": 1.4e+21, "valence_top_at": "zone-boundary point k = (0, 0.5, 1)", "distance_to_the_next_valence_band_eV": 0.01}, "structure": {"cell": {"a": 6.986, "c": 16.979}, "sites": [["Ba", "6c", 0, 0, 0.2159], ["Mg", "3a", 0, 0, 0], ["C", "18f", 0.0583, 0.2121, 0.5897], ["O", "18f", 0.0265, 0.7771, 0.0778], ["N", "18f", 0.0595, 0.219, 0.4101]], "relaxed_in": "r²SCAN", "starting_structure": "a measured one from the Crystallography Open Database"}, "ground_state": {"method": "r²SCAN", "program": "dft", "energy_above_hull_meV_per_atom": 2, "magnetic_order": "none"}, "notes_on_the_results": {"on_the_method": {"known_error": "We have no test on bands as narrow as its holes', whose masses depend strongly on the functional, and whose real carriers often hop as small polarons, while in our tests the electrons' masses of 12 semiconductors were 8% off HSE06's."}}, "run_times": {"this_property": ["r²SCAN single point with band energies, 5 runs (21 atoms, 50 k-points): from 3 s (bands at 40 k-points) to 28 s (bands at 263 k-points) on 16 vCPUs (AMD EPYC), summing to 82 s.", "BoltzTraP2, band interpolation and Boltzmann transport (21 atoms, 6 bands, 552 irreducible k-points): 5 s on 4 vCPUs (AMD EPYC).", "Together these used 22 vCPU-minutes."]}}